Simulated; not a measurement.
{"formula": "LiPd2Sn", "space_group": "Fm-3m", "property": "orbital make-up of the electronic states", "method": {"name": "r²SCAN, with Löwdin's projections of the states", "program": "our DFT code", "known_error": "In our tests on 61 crystals, our DFT code and VASP agreed within 0.05 eV on a centre and 1 point on a share nine times in ten, but another choice of orbitals often changes a share by 10 to 60% of itself, and typically moves a centre by 0.1 eV, or by 0.3 for an early metal's d and 0.7 for a metal's p."}, "notes": ["Our DFT code projects the states on free atoms' orbitals, made orthogonal by Löwdin's method, and our own script averages over energy, so counts and shares are approximate.", "A shell's centre is the mean energy of the middle 80% of its filled states, over all its element's atoms, and its marks are the means around their 10% and 90% points. Its count includes its share of the bonds, so a formally empty shell has one too.", "Energies are from the Fermi level, and states are counted down to −12 eV, or −17 for Sn 5s and Sn 5p. A shell may have gaps between its marks, so its centre is a mean and needn't be a level. Weight in a distant band can pull a mark far out, and the centre too.", "Densities of states are of both spins, and are converged to about 5%, except beside narrow peaks and in dips. Those at the Fermi level are averaged over about 0.1 eV, so beside a steep edge they take in its tail.", "The rest of the states lies in shells that aren't named, such as most elements' outer s, or in no orbital, as between the atoms. Most metals' empty p shells aren't projected on, so their neighbours' counts and shares take in part of that weight.", "These states are calculated without spin–orbit coupling, which would split Sn 5p."], "values": {"filled_shells": {"Pd 4d": {"electrons_per_atom": 9.4, "centre_eV": -3.23, "lower_mark_eV": -4.7, "upper_mark_eV": -1.9}, "Sn 5s": {"electrons_per_atom": 1.4, "centre_eV": -8.22, "lower_mark_eV": -9.4, "upper_mark_eV": -2.6}, "Sn 5p": {"electrons_per_atom": 2.9, "centre_eV": -3.56, "lower_mark_eV": -5.4, "upper_mark_eV": -0.5}}, "states_at_the_fermi_level_per_eV_per_atom": 0.37, "mean_states_per_eV_per_atom_in_ranges_from_the_fermi_level": {"−1.5 to 0 eV": 0.32, "−0.3 to 0 eV": 0.4, "0 to 0.3 eV": 0.36, "0 to 1.5 eV": 0.3}, "shares_at_the_fermi_level_percent": {"Sn 5p": 39, "Pd 4d": 39, "Sn 5s": 5, "the rest": 17}, "states_at_the_fermi_level_per_eV_per_atom_of_its_element": {"Pd 4d": 0.29, "Sn 5s": 0.073, "Sn 5p": 0.59}}, "structure": {"cell": {"a": 6.293}, "sites": [["Li", "4a", 0, 0, 0], ["Pd", "8c", 0.25, 0.25, 0.25], ["Sn", "4b", 0.5, 0.5, 0.5]], "relaxed_in": "r²SCAN", "starting_structure": "a measured one from the Crystallography Open Database"}, "ground_state": {"method": "r²SCAN", "program": "our DFT code", "energy_above_hull_meV_per_atom": 0, "magnetic_order": "none"}, "notes_on_the_results": {"notes": ["Within 1.5 eV of the Fermi level the density of states, per eV and atom and averaged over about 0.1 eV, is highest (0.57) at −0.60 eV. It stays above half of that from −0.78 to +0.93 eV. Within 1.5 eV of the Fermi level it is lowest (0.16) at −1.10 eV."]}, "run_times": {"this_property": ["Our DFT code, r²SCAN single point with density of states (4 atoms, 10×10×10 k-mesh, 18×18×18 k-mesh for the density of states): 9 s on 4 vCPUs (AMD EPYC)."]}}